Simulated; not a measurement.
{"formula": "Hf2ON2", "space_group": "P1", "property": "refractive index and optical absorption", "method": {"name": "r²SCAN by independent particles, moved to HSE06's gap, without excitons, local fields, phonons or spin–orbit coupling", "program": "dft", "known_error": "In our tests on 54 crystals with direct gaps over 1.2 eV, it missed the refractive index measured below the gap by 3% on average, while Abbe numbers were about a quarter too high, and absorption near the edge was often only half the measured."}, "notes": ["The onsets share the error of HSE06's gap. In our tests on 150 semiconductors to which it gave 1 to 4 eV, HSE06 missed the measured gap by 0.3 eV on average, and was up to about 1 eV too narrow in ionic ones.", "The remaining notes are on the crystal's structure and ground state.", "The gap in r²SCAN is typically 20 to 30% too narrow, by our tests."], "structure": {"cell": {"a": 8.68, "b": 8.699, "c": 8.702, "alpha": 109.4, "beta": 109.34, "gamma": 109.38}, "sites": [["Hf", "1a", 0, 0, 0], ["Hf", "1a", 0.0036, 0.5007, 0.494], ["Hf", "1a", 0.0397, 0.7189, 0.2423], ["Hf", "1a", 0.2177, 0.1825, 0.4525], ["Hf", "1a", 0.2495, 0.4742, 0.2205], ["Hf", "1a", 0.2624, 0.9663, 0.7083], ["Hf", "1a", 0.294, 0.761, 0.9692], ["Hf", "1a", 0.476, 0.2223, 0.1853], ["Hf", "1a", 0.5005, 0.9336, 0.4255], ["Hf", "1a", 0.5063, 0.4326, 0.9249], ["Hf", "1a", 0.534, 0.7139, 0.738], ["Hf", "1a", 0.7168, 0.6862, 0.4696], ["Hf", "1a", 0.7432, 0.4668, 0.7085], ["Hf", "1a", 0.7635, 0.9787, 0.2288], ["Hf", "1a", 0.7805, 0.2615, 0.961], ["Hf", "1a", 0.9569, 0.2112, 0.6705], ["O", "1a", 0.0237, 0.2269, 0.9377], ["O", "1a", 0.0252, 0.5035, 0.7599], ["O", "1a", 0.2002, 0.9518, 0.9351], ["O", "1a", 0.2138, 0.2047, 0.7316], ["O", "1a", 0.4893, 0.4854, 0.1729], ["O", "1a", 0.5147, 0.6969, 0.9882], ["O", "1a", 0.741, 0.0038, 0.9723], ["O", "1a", 0.982, 0.7464, 0.477], ["N", "1a", 0.0125, 0.4565, 0.2463], ["N", "1a", 0.2355, 0.6893, 0.1577], ["N", "1a", 0.2657, 0.2399, 0.2521], ["N", "1a", 0.2856, 0.7319, 0.7046], ["N", "1a", 0.296, 0.9809, 0.4868], ["N", "1a", 0.4753, 0.4363, 0.6694], ["N", "1a", 0.4766, 0.7018, 0.481], ["N", "1a", 0.5204, 0.1942, 0.9482], ["N", "1a", 0.5222, 0.0109, 0.2169], ["N", "1a", 0.7103, 0.1982, 0.6795], ["N", "1a", 0.7208, 0.4272, 0.4374], ["N", "1a", 0.7683, 0.9333, 0.4506], ["N", "1a", 0.7819, 0.5153, 0.9843], ["N", "1a", 0.8014, 0.7451, 0.7474], ["N", "1a", 0.9744, 0.921, 0.1943], ["N", "1a", 0.9922, 0.2426, 0.4457]], "relaxed_in": "r²SCAN", "starting_structure": "a calculated one from the Materials Project"}, "values": {"refractive_index_at_long_wavelengths": 2.47, "electronic_permittivity": 6.1, "refractive_index_at_589_nm": 2.56, "refractive_index_at_589_nm_by_polarisation": {"at 23° from a": 2.55, "at 66° from b": 2.56, "at 23° from c": 2.58}, "birefringence_at_long_wavelengths": 0.022, "birefringence_at_589_nm": 0.027, "abbe_number": 21, "onset_of_direct_absorption_at_1_per_μm_eV": 3.81, "onset_above_band_gap_eV": 0.53, "onset_of_direct_absorption_at_10_per_μm_eV": 4.28, "direct_absorption_at_589_nm_per_μm": 0, "efficiency_of_an_ideal_solar_cell_0.5_μm_thick_by_direct_absorption_percent": 0.6}, "ground_state": {"method": "r²SCAN", "program": "dft", "energy_above_hull_meV_per_atom": 0, "magnetic_order": "none"}, "notes_on_the_results": {"notes": ["Every transition is moved up by 0.75 eV, which makes the least direct gap 3.28 eV, as in HSE06. That is also its band gap.", "The transition across r²SCAN's least direct gap, at Γ, is weak: its Kane energy 2|p|²/m is 0.02 eV, as a mean over polarisations. The first transition at that point whose mean Kane energy is 1 eV or more lies 1.58 eV higher.", "Direct absorption that is under 1 per μm, but can still matter in a thick piece, begins at the least direct gap of 3.28 eV.", "Some polarisation reaches 1 per μm at 3.62 eV, and at 3.91 eV all of them do, a spread of 0.28 eV. The first polarisation lies at 33° from b and the last at 25° from a, 80° apart.", "Up to 10 eV, the mean ε₂, smoothed by 0.1 eV, has peaks of 7.5 at 5.5 eV and 7.2 at 7.2 eV."]}, "run_times": {"this_property": ["HSE06 single point with band energies (40 atoms, 3×3×3 k-mesh, bands at 8 k-points): 2.5 min on 32 vCPUs (AMD EPYC).", "r²SCAN single point with independent-particle optics (40 atoms, 48 k-points, 464 bands, k·p interpolation between the k-points): 3.1 min on 16 vCPUs (AMD EPYC).", "r²SCAN single point with independent-particle optics (40 atoms, 48 k-points, 1 k-point for the optics, 141 empty bands): 1.8 min on 16 vCPUs (AMD EPYC).", "Together these used 2.6 vCPU-hours."]}}